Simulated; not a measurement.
{"material": "amorphous Ca₀.₇Al₀.₃O₀.₉₉N₀.₁₁ on GaN", "family": "amorphous insulators on GaN and silicon carbide", "design": {"channel": "GaN", "host": "Ca", "guest": "Al", "share": 0.3, "nitrogen": 0.1}, "what": "one periodic stack of amorphous Ca₀.₇Al₀.₃O₀.₉₉N₀.₁₁ and GaN(0001), with two interfaces", "formula": "Al18Ca42Ga120H18N128O66", "method": "Quenched from the melt with the learned potential PET-MAD, and partly relaxed in r²SCAN with the channel's inner planes held. The barriers use this stack's line-up, HSE06 edges for the channel, and dielectric-dependent PBE0 edges for the vibrating glass. The channel is two mirrored halves, whose backs are capped with hydrogen and face each other across a gap.", "check_against_measurements": {"summary": "Barriers for holes were compared with 18 photoemission values from three groups, mostly of simple oxides on GaN. A change of insulator within one group's values was 0.63 eV off, against 1.03 eV for predicting no change, but among the metal oxides alone it was hardly better than predicting no change. Barriers for electrons failed the same check (1.6 eV off, no better than no change), and oxynitrides, the interface's own dipole and the other properties are unchecked.", "properties": {"barrier for holes": {"bar": "missed, with an error in a change of 0.63 eV, where 0.5 was allowed and predicting no change gives 1.03", "least_change_taken_as_resolved": "0.65 eV"}}, "failed": {"barrier for electrons": "an error in a change of 1.63 eV, against a bar of 0.50 and 1.60 for predicting no change"}}, "known_limit": "Against 12 measured cases on GaN and SiC, ten of this method's conduction edges were within about 0.8 eV, as often high as low. MgO's was about 3 eV too low, and that of an oxide of Al and Ti 1.5 eV too high. So a change in the barrier for electrons between insulators was no better than predicting none.", "caveats": ["By our own rule, a cell is partly crystallised if its cations' strongest Bragg peak is over half a perfect crystal's. Glassy ones have 0.15 to 0.4 of it, and some lie between.", "The hybrid's gaps of these glasses can miss those of real films by about 2 eV either way. Silica's is 9.9 eV against a measured 8.9 (Afanas'ev and Stesmans, 2000), and MgO's barriers on GaN are 2.3 eV for holes and 0.1 for electrons, against a measured 1.2 and 2.8 (Supardan and colleagues, 2019)."], "quench_ps": 13.8, "partly_crystallised": false, "strongest_bragg_peak_of_the_cations": 0.193, "barriers_ev": {"electrons": 1.577, "holes": -0.096}, "r2scan_gap_at_one_k_point_ev": 0.982, "largest_force_left_ev_angstrom": 0.134, "structure_from_learned_potential": {"lattice_angstrom": [[9.567, 5.524, 0.0], [-9.567, 5.524, 0.0], [0.0, 0.0, 50.337]], "sites_fractional": [["Ga", 0.0033, 0.5024, 0.5576], ["Ga", 0.167, 0.8346, 0.5566], ["Ga", 0.0008, 1.0, 0.5554], ["Ga", 0.1681, 0.3347, 0.5561], ["Ga", 0.3398, 0.6611, 0.5591], ["Ga", 0.3344, 0.1664, 0.5485], ["Ga", 0.5, 0.4916, 0.5602], ["Ga", 0.6665, 0.8325, 0.5508], ["Ga", 0.5005, 0.0019, 0.5608], ["Ga", 0.6736, 0.3299, 0.5599], ["Ga", 0.8363, 0.6683, 0.5579], ["Ga", 0.8362, 0.1698, 0.559], ["N", 0.1729, 0.6683, 0.5456], ["N", 0.3349, 0.9984, 0.5441], ["N", 0.1671, 0.1671, 0.5433], ["N", 0.3388, 0.4968, 0.5444], ["N", 0.4999, 0.8351, 0.5454], ["N", 0.5069, 0.3304, 0.5443], ["N", 0.6654, 0.6631, 0.5457], ["N", 0.8335, 0.002, 0.5445], ["N", 0.6681, 0.1632, 0.5454], ["N", 0.8344, 0.5005, 0.5455], ["N", 1.0, 0.8326, 0.5433], ["N", 0.0002, 0.3345, 0.5441], ["Ga", 0.1673, 0.666, 0.5064], ["Ga", 0.3339, 0.9975, 0.5049], ["Ga", 0.1652, 0.1673, 0.5043], ["Ga", 0.3345, 0.5001, 0.5061], ["Ga", 0.4977, 0.8337, 0.5058], ["Ga", 0.5039, 0.3358, 0.5052], ["Ga", 0.6664, 0.6642, 0.5057], ["Ga", 0.8342, 0.0023, 0.5051], ["Ga", 0.6667, 0.1663, 0.5068], ["Ga", 0.8335, 0.4995, 0.5064], ["Ga", 0.9999, 0.8325, 0.5053], ["Ga", 0.9993, 0.3336, 0.5058], ["N", 0.0, 0.5, 0.4931], ["N", 0.1667, 0.8333, 0.4931], ["N", 0.0, 0.0, 0.4931], ["N", 0.1667, 0.3333, 0.4931], ["N", 0.3333, 0.6667, 0.4931], ["N", 0.3333, 0.1667, 0.4931], ["N", 0.5, 0.5, 0.4931], ["N", 0.6667, 0.8333, 0.4931], ["N", 0.5, 0.0, 0.4931], ["N", 0.6667, 0.3333, 0.4931], ["N", 0.8333, 0.6667, 0.4931], ["N", 0.8333, 0.1667, 0.4931], ["Ga", 0.0, 0.5, 0.4542], ["Ga", 0.1667, 0.8333, 0.4542], ["Ga", 0.0, 0.0, 0.4542], ["Ga", 0.1667, 0.3333, 0.4542], ["Ga", 0.3333, 0.6667, 0.4542], ["Ga", 0.3333, 0.1667, 0.4542], ["Ga", 0.5, 0.5, 0.4542], ["Ga", 0.6667, 0.8333, 0.4542], ["Ga", 0.5, 0.0, 0.4542], ["Ga", 0.6667, 0.3333, 0.4542], ["Ga", 0.8333, 0.6667, 0.4542], ["Ga", 0.8333, 0.1667, 0.4542], ["N", 0.1667, 0.6667, 0.4415], ["N", 0.3333, 1.0, 0.4415], ["N", 0.1667, 0.1667, 0.4415], ["N", 0.3333, 0.5, 0.4415], ["N", 0.5, 0.8333, 0.4415], ["N", 0.5, 0.3333, 0.4415], ["N", 0.6667, 0.6667, 0.4415], ["N", 0.8333, 1.0, 0.4415], ["N", 0.6667, 0.1667, 0.4415], ["N", 0.8333, 0.5, 0.4415], ["N", 0.0, 0.8333, 0.4415], ["N", 1.0, 0.3333, 0.4415], ["Ga", 0.1667, 0.6667, 0.4026], ["Ga", 0.3333, 1.0, 0.4026], ["Ga", 0.1667, 0.1667, 0.4026], ["Ga", 0.3333, 0.5, 0.4026], ["Ga", 0.5, 0.8333, 0.4026], ["Ga", 0.5, 0.3333, 0.4026], ["Ga", 0.6667, 0.6667, 0.4026], ["Ga", 0.8333, 1.0, 0.4026], ["Ga", 0.6667, 0.1667, 0.4026], ["Ga", 0.8333, 0.5, 0.4026], ["Ga", 0.0, 0.8333, 0.4026], ["Ga", 1.0, 0.3333, 0.4026], ["N", 0.0, 0.5, 0.3899], ["N", 0.1667, 0.8333, 0.3899], ["N", 0.0, 0.0, 0.3899], ["N", 0.1667, 0.3333, 0.3899], ["N", 0.3333, 0.6667, 0.3899], ["N", 0.3333, 0.1667, 0.3899], ["N", 0.5, 0.5, 0.3899], ["N", 0.6667, 0.8333, 0.3899], ["N", 0.5, 0.0, 0.3899], ["N", 0.6667, 0.3333, 0.3899], ["N", 0.8333, 0.6667, 0.3899], ["N", 0.8333, 0.1667, 0.3899], ["Ga", 0.0, 0.5, 0.351], ["Ga", 0.1667, 0.8333, 0.351], ["Ga", 0.0, 0.0, 0.351], ["Ga", 0.1667, 0.3333, 0.351], ["Ga", 0.3333, 0.6667, 0.351], ["Ga", 0.3333, 0.1667, 0.351], ["Ga", 0.5, 0.5, 0.351], ["Ga", 0.6667, 0.8333, 0.351], ["Ga", 0.5, 0.0, 0.351], ["Ga", 0.6667, 0.3333, 0.351], ["Ga", 0.8333, 0.6667, 0.351], ["Ga", 0.8333, 0.1667, 0.351], ["N", 0.1667, 0.6667, 0.3383], ["N", 0.3333, 1.0, 0.3383], ["N", 0.1667, 0.1667, 0.3383], ["N", 0.3333, 0.5, 0.3383], ["N", 0.5, 0.8333, 0.3383], ["N", 0.5, 0.3333, 0.3383], ["N", 0.6667, 0.6667, 0.3383], ["N", 0.8333, 1.0, 0.3383], ["N", 0.6667, 0.1667, 0.3383], ["N", 0.8333, 0.5, 0.3383], ["N", 0.0, 0.8333, 0.3383], ["N", 1.0, 0.3333, 0.3383], ["H", 0.3333, 1.0, 0.318], ["H", 0.1667, 0.1667, 0.318], ["H", 0.3333, 0.5, 0.318], ["H", 0.5, 0.8333, 0.318], ["H", 0.6667, 0.6667, 0.318], ["H", 0.6667, 0.1667, 0.318], ["H", 0.8333, 0.5, 0.318], ["H", 0.0, 0.8333, 0.318], ["H", 1.0, 0.3333, 0.318], ["Ga", 0.0016, 0.4993, 0.9977], ["Ga", 0.1623, 0.8355, 0.0007], ["Ga", 0.9916, 0.9921, 0.9967], ["Ga", 0.1823, 0.3255, 0.0027], ["Ga", 0.3292, 0.6599, 0.0012], ["Ga", 0.3311, 0.1843, 0.0002], ["Ga", 0.4789, 0.4822, 0.9996], ["Ga", 0.6634, 0.8395, 0.9989], ["Ga", 0.5007, 0.9981, 0.0094], ["Ga", 0.6669, 0.3283, 0.9998], ["Ga", 0.8259, 0.6593, 0.9971], ["Ga", 0.8462, 0.1699, 0.9966], ["N", 0.1659, 0.6685, 0.0122], ["N", 0.3349, 0.0086, 0.0111], ["N", 0.1556, 0.1503, 0.0147], ["N", 0.3318, 0.5006, 0.0156], ["N", 0.4935, 0.8273, 0.0146], ["N", 0.5059, 0.3336, 0.014], ["N", 0.6554, 0.6611, 0.0089], ["N", 0.8311, 1.0, 0.012], ["N", 0.6738, 0.1644, 0.0123], ["N", 0.8332, 0.4963, 0.0114], ["N", 0.9906, 0.8258, 0.0126], ["N", 0.0107, 0.3352, 0.0113], ["Ga", 0.1659, 0.6661, 0.0512], ["Ga", 0.3306, 0.0012, 0.0521], ["Ga", 0.164, 0.1636, 0.0525], ["Ga", 0.3335, 0.5001, 0.0531], ["Ga", 0.4996, 0.8298, 0.0531], ["Ga", 0.5012, 0.3337, 0.0521], ["Ga", 0.6654, 0.6656, 0.05], ["Ga", 0.8343, 0.0009, 0.0506], ["Ga", 0.6715, 0.1698, 0.0521], ["Ga", 0.8343, 0.5009, 0.0506], ["Ga", 0.9975, 0.8328, 0.0509], ["Ga", 0.0015, 0.3339, 0.0507], ["N", 0.0, 0.5, 0.0643], ["N", 0.1667, 0.8333, 0.0643], ["N", 0.0, 0.0, 0.0643], ["N", 0.1667, 0.3333, 0.0643], ["N", 0.3333, 0.6667, 0.0643], ["N", 0.3333, 0.1667, 0.0643], ["N", 0.5, 0.5, 0.0643], ["N", 0.6667, 0.8333, 0.0643], ["N", 0.5, 0.0, 0.0643], ["N", 0.6667, 0.3333, 0.0643], ["N", 0.8333, 0.6667, 0.0643], ["N", 0.8333, 0.1667, 0.0643], ["Ga", 0.0, 0.5, 0.1032], ["Ga", 0.1667, 0.8333, 0.1032], ["Ga", 0.0, 0.0, 0.1032], ["Ga", 0.1667, 0.3333, 0.1032], ["Ga", 0.3333, 0.6667, 0.1032], ["Ga", 0.3333, 0.1667, 0.1032], ["Ga", 0.5, 0.5, 0.1032], ["Ga", 0.6667, 0.8333, 0.1032], ["Ga", 0.5, 0.0, 0.1032], ["Ga", 0.6667, 0.3333, 0.1032], ["Ga", 0.8333, 0.6667, 0.1032], ["Ga", 0.8333, 0.1667, 0.1032], ["N", 0.1667, 0.6667, 0.1159], ["N", 0.3333, 1.0, 0.1159], ["N", 0.1667, 0.1667, 0.1159], ["N", 0.3333, 0.5, 0.1159], ["N", 0.5, 0.8333, 0.1159], ["N", 0.5, 0.3333, 0.1159], ["N", 0.6667, 0.6667, 0.1159], ["N", 0.8333, 1.0, 0.1159], ["N", 0.6667, 0.1667, 0.1159], ["N", 0.8333, 0.5, 0.1159], ["N", 0.0, 0.8333, 0.1159], ["N", 1.0, 0.3333, 0.1159], ["Ga", 0.1667, 0.6667, 0.1548], ["Ga", 0.3333, 1.0, 0.1548], ["Ga", 0.1667, 0.1667, 0.1548], ["Ga", 0.3333, 0.5, 0.1548], ["Ga", 0.5, 0.8333, 0.1548], ["Ga", 0.5, 0.3333, 0.1548], ["Ga", 0.6667, 0.6667, 0.1548], ["Ga", 0.8333, 1.0, 0.1548], ["Ga", 0.6667, 0.1667, 0.1548], ["Ga", 0.8333, 0.5, 0.1548], ["Ga", 0.0, 0.8333, 0.1548], ["Ga", 1.0, 0.3333, 0.1548], ["N", 0.0, 0.5, 0.1675], ["N", 0.1667, 0.8333, 0.1675], ["N", 0.0, 0.0, 0.1675], ["N", 0.1667, 0.3333, 0.1675], ["N", 0.3333, 0.6667, 0.1675], ["N", 0.3333, 0.1667, 0.1675], ["N", 0.5, 0.5, 0.1675], ["N", 0.6667, 0.8333, 0.1675], ["N", 0.5, 0.0, 0.1675], ["N", 0.6667, 0.3333, 0.1675], ["N", 0.8333, 0.6667, 0.1675], ["N", 0.8333, 0.1667, 0.1675], ["Ga", 0.0, 0.5, 0.2064], ["Ga", 0.1667, 0.8333, 0.2064], ["Ga", 0.0, 0.0, 0.2064], ["Ga", 0.1667, 0.3333, 0.2064], ["Ga", 0.3333, 0.6667, 0.2064], ["Ga", 0.3333, 0.1667, 0.2064], ["Ga", 0.5, 0.5, 0.2064], ["Ga", 0.6667, 0.8333, 0.2064], ["Ga", 0.5, 0.0, 0.2064], ["Ga", 0.6667, 0.3333, 0.2064], ["Ga", 0.8333, 0.6667, 0.2064], ["Ga", 0.8333, 0.1667, 0.2064], ["N", 0.1667, 0.6667, 0.2191], ["N", 0.3333, 1.0, 0.2191], ["N", 0.1667, 0.1667, 0.2191], ["N", 0.3333, 0.5, 0.2191], ["N", 0.5, 0.8333, 0.2191], ["N", 0.5, 0.3333, 0.2191], ["N", 0.6667, 0.6667, 0.2191], ["N", 0.8333, 1.0, 0.2191], ["N", 0.6667, 0.1667, 0.2191], ["N", 0.8333, 0.5, 0.2191], ["N", 0.0, 0.8333, 0.2191], ["N", 1.0, 0.3333, 0.2191], ["H", 0.3333, 1.0, 0.2394], ["H", 0.1667, 0.1667, 0.2394], ["H", 0.3333, 0.5, 0.2394], ["H", 0.5, 0.8333, 0.2394], ["H", 0.6667, 0.6667, 0.2394], ["H", 0.6667, 0.1667, 0.2394], ["H", 0.8333, 0.5, 0.2394], ["H", 0.0, 0.8333, 0.2394], ["H", 1.0, 0.3333, 0.2394], ["N", 0.7178, 0.0232, 0.6658], ["O", 0.2363, 0.6685, 0.6546], ["O", 0.7057, 0.3071, 0.7138], ["O", 0.8821, 0.2045, 0.9606], ["Al", 0.5294, 0.8631, 0.8448], ["Al", 0.41, 0.9079, 0.7917], ["Al", 0.4998, 0.1168, 0.8434], ["N", 0.6123, 0.0541, 0.857], ["Ca", 0.8328, 0.7771, 0.8304], ["Ca", 0.6693, 0.1121, 0.6239], ["Ca", 0.2125, 0.7018, 0.6129], ["Ca", 0.4619, 0.2214, 0.6099], ["Ca", 0.0063, 0.0982, 0.7522], ["Ca", 0.0666, 0.9448, 0.8787], ["Al", 0.582, 0.3316, 0.7321], ["N", 0.2376, 0.1348, 0.7934], ["Ca", 0.8724, 0.3932, 0.7537], ["Ca", 0.8201, 0.0203, 0.934], ["N", 0.9828, 0.9783, 0.9597], ["Ca", 0.9201, 0.5034, 0.6949], ["Ca", 0.5846, 0.1068, 0.6876], ["O", 0.3413, 0.4996, 0.6679], ["O", 0.6628, 0.689, 0.7596], ["Al", 0.0898, 0.0178, 0.7052], ["Al", 0.7526, 0.1506, 0.8845], ["Ca", 0.9476, 0.2071, 0.6802], ["Ca", 0.5187, 0.6974, 0.7904], ["O", 0.9026, 0.6047, 0.6584], ["O", 0.3402, 0.6326, 0.965], ["O", 0.0662, 0.4712, 0.8482], ["Ca", 0.3747, 0.3618, 0.7656], ["Ca", 0.134, 0.3902, 0.9482], ["O", 0.1107, 0.2311, 0.8329], ["Al", 0.0058, 0.8497, 0.6041], ["O", 0.4117, 0.7627, 0.8699], ["O", 0.6953, 0.4436, 0.7575], ["Ca", 0.0963, 0.2853, 0.8757], ["O", 0.5421, 0.2935, 0.8432], ["O", 0.6636, 0.0997, 0.9157], ["O", 0.8565, 0.6862, 0.8692], ["Ca", 0.438, 0.9594, 0.8937], ["Al", 0.493, 0.7571, 0.9466], ["Ca", 0.1929, 0.8121, 0.7197], ["O", 0.925, 0.0521, 0.7937], ["Ca", 0.3633, 0.3584, 0.8258], ["Al", 0.0102, 0.3449, 0.6065], ["O", 0.7948, 0.7731, 0.6764], ["Ca", 0.3939, 0.5963, 0.8962], ["O", 0.396, 0.7907, 0.8172], ["Ca", 0.2011, 0.0872, 0.9375], ["O", 0.6082, 0.4452, 0.9031], ["O", 0.5486, 0.4743, 0.7971], ["O", 0.8815, 0.1038, 0.889], ["Al", 0.2842, 0.0572, 0.7641], ["O", 0.0823, 0.8689, 0.6888], ["O", 0.0099, 0.498, 0.5949], ["O", 0.0699, 0.5091, 0.7797], ["O", 0.5694, 0.6864, 0.9263], ["Ca", 0.6861, 0.6536, 0.717], ["Ca", 0.727, 0.0429, 0.8037], ["Ca", 0.7218, 0.4488, 0.8665], ["Al", 0.0737, 0.094, 0.8118], ["O", 0.1744, 0.1584, 0.8987], ["Ca", 0.8267, 0.5097, 0.6183], ["O", 0.8519, 0.6577, 0.7968], ["O", 0.4942, 0.442, 0.5943], ["O", 0.1566, 0.8498, 0.9645], ["O", 0.1629, 0.3347, 0.7515], ["O", 0.3409, 0.6175, 0.7473], ["O", 0.154, 0.0092, 0.7385], ["O", 0.1544, 0.846, 0.5928], ["O", 0.3008, 0.4876, 0.7976], ["Al", 0.7672, 0.9128, 0.6872], ["O", 0.0749, 0.9506, 0.8304], ["O", 0.4097, 0.8368, 0.93], ["Ca", 0.8171, 0.3361, 0.9358], ["O", 0.8593, 0.6915, 0.5942], ["O", 0.8277, 0.3403, 0.8875], ["N", 0.0529, 0.3456, 0.6411], ["O", 0.354, 0.6452, 0.5945], ["O", 0.7884, 0.2615, 0.7914], ["Al", 0.7008, 0.5785, 0.7778], ["Ca", 0.5969, 0.2826, 0.7947], ["Ca", 0.4594, 0.7756, 0.6708], ["O", 0.2743, 0.8872, 0.7683], ["Ca", 0.0441, 0.6967, 0.7758], ["O", 0.9996, 0.9918, 0.591], ["O", 0.4997, 0.417, 0.7168], ["O", 0.6055, 0.7886, 0.7036], ["Ca", 0.7575, 0.6681, 0.9119], ["N", 0.3227, 0.3243, 0.9732], ["Ca", 0.5005, 0.8341, 0.7348], ["Al", 0.9908, 0.821, 0.9515], ["O", 0.0176, 0.5, 0.9613], ["O", 0.225, 0.1578, 0.688], ["Ca", 0.0247, 0.5468, 0.8827], ["Ca", 0.2604, 0.0229, 0.6576], ["Ca", 0.998, 0.3428, 0.8125], ["O", 0.628, 0.8913, 0.9657], ["Ca", 0.3355, 0.4559, 0.6179], ["O", 0.2919, 0.2235, 0.6328], ["Al", 0.2116, 0.496, 0.7687], ["Ca", 0.2827, 0.5838, 0.8382], ["Ca", 0.1861, 0.6938, 0.9408], ["O", 0.5079, 0.1726, 0.6525], ["O", 0.346, 0.439, 0.8648], ["O", 0.6504, 0.8267, 0.8287], ["Ca", 0.3956, 0.2629, 0.8843], ["O", 0.0314, 0.8932, 0.6378], ["O", 0.6413, 0.2934, 0.9639], ["O", 0.8588, 0.1875, 0.5954], ["O", 0.0272, 0.8171, 0.9172], ["O", 0.0851, 0.4375, 0.6944], ["Ca", 0.5239, 0.0611, 0.9486], ["O", 0.1607, 0.5058, 0.9109], ["O", 0.4494, 0.1987, 0.7529], ["Ca", 0.2814, 0.4539, 0.7133], ["O", 0.1454, 0.3219, 0.5919], ["N", 0.43, 0.0552, 0.8102], ["O", 0.5546, 0.9186, 0.7752], ["Ca", 0.0699, 0.1365, 0.6252], ["O", 0.4846, 0.0144, 0.5962], ["O", 0.412, 0.1396, 0.9232], ["O", 0.4057, 0.8996, 0.7014], ["O", 0.3214, 0.0452, 0.8582], ["O", 0.9906, 0.6204, 0.7332], ["O", 0.6835, 0.3204, 0.5961], ["Al", 0.944, 0.7767, 0.6649], ["Ca", 0.4132, 0.3314, 0.6715], ["Al", 0.2609, 0.031, 0.8226], ["O", 0.838, 0.6622, 0.9601], ["Ca", 0.5158, 0.3642, 0.9419], ["Al", 0.1722, 0.4914, 0.6627], ["N", 0.9289, 0.0272, 0.708]]}, "structure_after_r2scan": {"lattice_angstrom": [[9.567, 5.524, 0.0], [-9.567, 5.524, 0.0], [0.0, 0.0, 50.337]], "sites_fractional": [["Ga", 0.0031, 0.505, 0.5574], ["Ga", 0.165, 0.8364, 0.5567], ["Ga", 0.0007, 0.0023, 0.5561], ["Ga", 0.1673, 0.3364, 0.5566], ["Ga", 0.3376, 0.6627, 0.5586], ["Ga", 0.3349, 0.1686, 0.5493], ["Ga", 0.4973, 0.4943, 0.5603], ["Ga", 0.6662, 0.8339, 0.5516], ["Ga", 0.502, 0.003, 0.5604], ["Ga", 0.6738, 0.3343, 0.561], ["Ga", 0.8367, 0.6708, 0.5586], ["Ga", 0.8371, 0.1729, 0.5597], ["N", 0.1722, 0.6714, 0.5452], ["N", 0.3354, 0.0005, 0.5443], ["N", 0.1674, 0.169, 0.5436], ["N", 0.3367, 0.4984, 0.5442], ["N", 0.5003, 0.8362, 0.5449], ["N", 0.5067, 0.3333, 0.5447], ["N", 0.6655, 0.6648, 0.546], ["N", 0.8333, 0.0039, 0.5449], ["N", 0.6686, 0.167, 0.546], ["N", 0.8336, 0.503, 0.5455], ["N", 0.9991, 0.8351, 0.5434], ["N", 0.0, 0.3359, 0.544], ["Ga", 0.1672, 0.6665, 0.5064], ["Ga", 0.3339, 0.9979, 0.5053], ["Ga", 0.1653, 0.1676, 0.5048], ["Ga", 0.334, 0.5, 0.5062], ["Ga", 0.498, 0.8338, 0.5058], ["Ga", 0.504, 0.3359, 0.5057], ["Ga", 0.6665, 0.6645, 0.5061], ["Ga", 0.8341, 0.0026, 0.5056], ["Ga", 0.6669, 0.167, 0.5073], ["Ga", 0.8332, 0.4999, 0.5067], ["Ga", 0.9995, 0.8327, 0.5055], ["Ga", 0.9993, 0.3337, 0.506], ["N", 0.0, 0.5, 0.4931], ["N", 0.1667, 0.8333, 0.4931], ["N", 0.0, 0.0, 0.4931], ["N", 0.1667, 0.3333, 0.4931], ["N", 0.3333, 0.6667, 0.4931], ["N", 0.3333, 0.1667, 0.4931], ["N", 0.5, 0.5, 0.4931], ["N", 0.6667, 0.8333, 0.4931], ["N", 0.5, 0.0, 0.4931], ["N", 0.6667, 0.3333, 0.4931], ["N", 0.8333, 0.6667, 0.4931], ["N", 0.8333, 0.1667, 0.4931], ["Ga", 0.0, 0.5, 0.4542], ["Ga", 0.1667, 0.8333, 0.4542], ["Ga", 0.0, 0.0, 0.4542], ["Ga", 0.1667, 0.3333, 0.4542], ["Ga", 0.3333, 0.6667, 0.4542], ["Ga", 0.3333, 0.1667, 0.4542], ["Ga", 0.5, 0.5, 0.4542], ["Ga", 0.6667, 0.8333, 0.4542], ["Ga", 0.5, 0.0, 0.4542], ["Ga", 0.6667, 0.3333, 0.4542], ["Ga", 0.8333, 0.6667, 0.4542], ["Ga", 0.8333, 0.1667, 0.4542], ["N", 0.1667, 0.6667, 0.4415], ["N", 0.3333, 1.0, 0.4415], ["N", 0.1667, 0.1667, 0.4415], ["N", 0.3333, 0.5, 0.4415], ["N", 0.5, 0.8333, 0.4415], ["N", 0.5, 0.3333, 0.4415], ["N", 0.6667, 0.6667, 0.4415], ["N", 0.8333, 1.0, 0.4415], ["N", 0.6667, 0.1667, 0.4415], ["N", 0.8333, 0.5, 0.4415], ["N", 0.0, 0.8333, 0.4415], ["N", 1.0, 0.3333, 0.4415], ["Ga", 0.1667, 0.6667, 0.4026], ["Ga", 0.3333, 1.0, 0.4026], ["Ga", 0.1667, 0.1667, 0.4026], ["Ga", 0.3333, 0.5, 0.4026], ["Ga", 0.5, 0.8333, 0.4026], ["Ga", 0.5, 0.3333, 0.4026], ["Ga", 0.6667, 0.6667, 0.4026], ["Ga", 0.8333, 1.0, 0.4026], ["Ga", 0.6667, 0.1667, 0.4026], ["Ga", 0.8333, 0.5, 0.4026], ["Ga", 0.0, 0.8333, 0.4026], ["Ga", 1.0, 0.3333, 0.4026], ["N", 0.0, 0.5, 0.3899], ["N", 0.1667, 0.8333, 0.3899], ["N", 0.0, 0.0, 0.3899], ["N", 0.1667, 0.3333, 0.3899], ["N", 0.3333, 0.6667, 0.3899], ["N", 0.3333, 0.1667, 0.3899], ["N", 0.5, 0.5, 0.3899], ["N", 0.6667, 0.8333, 0.3899], ["N", 0.5, 0.0, 0.3899], ["N", 0.6667, 0.3333, 0.3899], ["N", 0.8333, 0.6667, 0.3899], ["N", 0.8333, 0.1667, 0.3899], ["Ga", 0.0, 0.5, 0.351], ["Ga", 0.1667, 0.8333, 0.351], ["Ga", 0.0, 0.0, 0.351], ["Ga", 0.1667, 0.3333, 0.351], ["Ga", 0.3333, 0.6667, 0.351], ["Ga", 0.3333, 0.1667, 0.351], ["Ga", 0.5, 0.5, 0.351], ["Ga", 0.6667, 0.8333, 0.351], ["Ga", 0.5, 0.0, 0.351], ["Ga", 0.6667, 0.3333, 0.351], ["Ga", 0.8333, 0.6667, 0.351], ["Ga", 0.8333, 0.1667, 0.351], ["N", 0.1667, 0.6667, 0.3383], ["N", 0.3333, 1.0, 0.3383], ["N", 0.1667, 0.1667, 0.3383], ["N", 0.3333, 0.5, 0.3383], ["N", 0.5, 0.8333, 0.3383], ["N", 0.5, 0.3333, 0.3383], ["N", 0.6667, 0.6667, 0.3383], ["N", 0.8333, 1.0, 0.3383], ["N", 0.6667, 0.1667, 0.3383], ["N", 0.8333, 0.5, 0.3383], ["N", 0.0, 0.8333, 0.3383], ["N", 1.0, 0.3333, 0.3383], ["H", 0.3333, 1.0, 0.318], ["H", 0.1667, 0.1667, 0.318], ["H", 0.3333, 0.5, 0.318], ["H", 0.5, 0.8333, 0.318], ["H", 0.6667, 0.6667, 0.318], ["H", 0.6667, 0.1667, 0.318], ["H", 0.8333, 0.5, 0.318], ["H", 0.0, 0.8333, 0.318], ["H", 1.0, 0.3333, 0.318], ["Ga", 0.0021, 0.499, 0.998], ["Ga", 0.1651, 0.839, 0.0007], ["Ga", 0.9861, 0.9883, 0.9951], ["Ga", 0.1798, 0.3259, 0.0009], ["Ga", 0.3304, 0.662, 0.0014], ["Ga", 0.3309, 0.1833, 0.0003], ["Ga", 0.4764, 0.4827, 0.9999], ["Ga", 0.6589, 0.8395, 0.0013], ["Ga", 0.5135, 0.9932, 0.0036], ["Ga", 0.6629, 0.3297, 0.0008], ["Ga", 0.8276, 0.6602, 0.9969], ["Ga", 0.8418, 0.172, 0.9974], ["N", 0.1658, 0.6697, 0.012], ["N", 0.3436, 0.0093, 0.0098], ["N", 0.1531, 0.1494, 0.0137], ["N", 0.3281, 0.4992, 0.0152], ["N", 0.492, 0.8226, 0.0165], ["N", 0.5019, 0.335, 0.0147], ["N", 0.6558, 0.662, 0.0085], ["N", 0.8297, 0.0001, 0.0117], ["N", 0.6739, 0.1679, 0.0129], ["N", 0.8328, 0.4974, 0.0116], ["N", 0.9912, 0.8273, 0.0123], ["N", 0.0102, 0.3352, 0.0116], ["Ga", 0.1661, 0.6665, 0.051], ["Ga", 0.3346, 0.002, 0.0508], ["Ga", 0.1637, 0.1636, 0.0517], ["Ga", 0.3326, 0.5, 0.0528], ["Ga", 0.4989, 0.8313, 0.0537], ["Ga", 0.5006, 0.3336, 0.0525], ["Ga", 0.6654, 0.6655, 0.0502], ["Ga", 0.8349, 0.0014, 0.0507], ["Ga", 0.6694, 0.168, 0.0516], ["Ga", 0.8342, 0.5007, 0.0506], ["Ga", 0.9979, 0.8333, 0.0507], ["Ga", 0.0019, 0.3339, 0.0506], ["N", 0.0, 0.5, 0.0643], ["N", 0.1667, 0.8333, 0.0643], ["N", 0.0, 0.0, 0.0643], ["N", 0.1667, 0.3333, 0.0643], ["N", 0.3333, 0.6667, 0.0643], ["N", 0.3333, 0.1667, 0.0643], ["N", 0.5, 0.5, 0.0643], ["N", 0.6667, 0.8333, 0.0643], ["N", 0.5, 0.0, 0.0643], ["N", 0.6667, 0.3333, 0.0643], ["N", 0.8333, 0.6667, 0.0643], ["N", 0.8333, 0.1667, 0.0643], ["Ga", 0.0, 0.5, 0.1032], ["Ga", 0.1667, 0.8333, 0.1032], ["Ga", 0.0, 0.0, 0.1032], ["Ga", 0.1667, 0.3333, 0.1032], ["Ga", 0.3333, 0.6667, 0.1032], ["Ga", 0.3333, 0.1667, 0.1032], ["Ga", 0.5, 0.5, 0.1032], ["Ga", 0.6667, 0.8333, 0.1032], ["Ga", 0.5, 0.0, 0.1032], ["Ga", 0.6667, 0.3333, 0.1032], ["Ga", 0.8333, 0.6667, 0.1032], ["Ga", 0.8333, 0.1667, 0.1032], ["N", 0.1667, 0.6667, 0.1159], ["N", 0.3333, 1.0, 0.1159], ["N", 0.1667, 0.1667, 0.1159], ["N", 0.3333, 0.5, 0.1159], ["N", 0.5, 0.8333, 0.1159], ["N", 0.5, 0.3333, 0.1159], ["N", 0.6667, 0.6667, 0.1159], ["N", 0.8333, 1.0, 0.1159], ["N", 0.6667, 0.1667, 0.1159], ["N", 0.8333, 0.5, 0.1159], ["N", 0.0, 0.8333, 0.1159], ["N", 1.0, 0.3333, 0.1159], ["Ga", 0.1667, 0.6667, 0.1548], ["Ga", 0.3333, 1.0, 0.1548], ["Ga", 0.1667, 0.1667, 0.1548], ["Ga", 0.3333, 0.5, 0.1548], ["Ga", 0.5, 0.8333, 0.1548], ["Ga", 0.5, 0.3333, 0.1548], ["Ga", 0.6667, 0.6667, 0.1548], ["Ga", 0.8333, 1.0, 0.1548], ["Ga", 0.6667, 0.1667, 0.1548], ["Ga", 0.8333, 0.5, 0.1548], ["Ga", 0.0, 0.8333, 0.1548], ["Ga", 1.0, 0.3333, 0.1548], ["N", 0.0, 0.5, 0.1675], ["N", 0.1667, 0.8333, 0.1675], ["N", 0.0, 0.0, 0.1675], ["N", 0.1667, 0.3333, 0.1675], ["N", 0.3333, 0.6667, 0.1675], ["N", 0.3333, 0.1667, 0.1675], ["N", 0.5, 0.5, 0.1675], ["N", 0.6667, 0.8333, 0.1675], ["N", 0.5, 0.0, 0.1675], ["N", 0.6667, 0.3333, 0.1675], ["N", 0.8333, 0.6667, 0.1675], ["N", 0.8333, 0.1667, 0.1675], ["Ga", 0.0, 0.5, 0.2064], ["Ga", 0.1667, 0.8333, 0.2064], ["Ga", 0.0, 0.0, 0.2064], ["Ga", 0.1667, 0.3333, 0.2064], ["Ga", 0.3333, 0.6667, 0.2064], ["Ga", 0.3333, 0.1667, 0.2064], ["Ga", 0.5, 0.5, 0.2064], ["Ga", 0.6667, 0.8333, 0.2064], ["Ga", 0.5, 0.0, 0.2064], ["Ga", 0.6667, 0.3333, 0.2064], ["Ga", 0.8333, 0.6667, 0.2064], ["Ga", 0.8333, 0.1667, 0.2064], ["N", 0.1667, 0.6667, 0.2191], ["N", 0.3333, 1.0, 0.2191], ["N", 0.1667, 0.1667, 0.2191], ["N", 0.3333, 0.5, 0.2191], ["N", 0.5, 0.8333, 0.2191], ["N", 0.5, 0.3333, 0.2191], ["N", 0.6667, 0.6667, 0.2191], ["N", 0.8333, 1.0, 0.2191], ["N", 0.6667, 0.1667, 0.2191], ["N", 0.8333, 0.5, 0.2191], ["N", 0.0, 0.8333, 0.2191], ["N", 1.0, 0.3333, 0.2191], ["H", 0.3333, 1.0, 0.2394], ["H", 0.1667, 0.1667, 0.2394], ["H", 0.3333, 0.5, 0.2394], ["H", 0.5, 0.8333, 0.2394], ["H", 0.6667, 0.6667, 0.2394], ["H", 0.6667, 0.1667, 0.2394], ["H", 0.8333, 0.5, 0.2394], ["H", 0.0, 0.8333, 0.2394], ["H", 1.0, 0.3333, 0.2394], ["N", 0.714, 0.0493, 0.6672], ["O", 0.2422, 0.6978, 0.652], ["O", 0.6891, 0.3338, 0.7152], ["O", 0.8751, 0.2068, 0.9618], ["Al", 0.5288, 0.9028, 0.8475], ["Al", 0.4004, 0.9434, 0.7949], ["Al", 0.4905, 0.1527, 0.8462], ["N", 0.6062, 0.0938, 0.8602], ["Ca", 0.8267, 0.8269, 0.8302], ["Ca", 0.6649, 0.1219, 0.6251], ["Ca", 0.2939, 0.7907, 0.6127], ["Ca", 0.461, 0.2456, 0.613], ["Ca", 0.9986, 0.1296, 0.7538], ["Ca", 0.0612, 0.9485, 0.8798], ["Al", 0.5689, 0.3599, 0.7342], ["N", 0.2269, 0.1701, 0.7957], ["Ca", 0.8616, 0.4253, 0.7562], ["Ca", 0.7904, 0.0352, 0.9325], ["N", 0.9672, 0.9673, 0.9576], ["Ca", 0.9027, 0.5324, 0.6975], ["Ca", 0.5765, 0.1281, 0.6891], ["O", 0.3279, 0.5268, 0.6716], ["O", 0.6416, 0.7146, 0.7618], ["Al", 0.0807, 0.0401, 0.7075], ["Al", 0.7301, 0.206, 0.8887], ["Ca", 0.9381, 0.2374, 0.6805], ["Ca", 0.504, 0.7305, 0.7937], ["O", 0.8886, 0.6242, 0.6598], ["O", 0.3585, 0.6606, 0.9653], ["O", 0.0483, 0.5113, 0.8531], ["Ca", 0.3659, 0.3988, 0.7655], ["Ca", 0.0903, 0.3631, 0.9415], ["O", 0.0734, 0.2577, 0.8324], ["Al", 0.0081, 0.858, 0.6053], ["O", 0.4237, 0.7932, 0.8731], ["O", 0.6825, 0.4736, 0.7595], ["Ca", 0.0855, 0.3225, 0.8759], ["O", 0.5236, 0.3265, 0.8469], ["O", 0.6343, 0.1226, 0.9181], ["O", 0.8342, 0.746, 0.8722], ["Ca", 0.4227, 0.9786, 0.8945], ["Al", 0.4918, 0.8084, 0.9484], ["Ca", 0.184, 0.8402, 0.7235], ["O", 0.9067, 0.0479, 0.7941], ["Ca", 0.3401, 0.3901, 0.826], ["Al", 0.0109, 0.3551, 0.6066], ["O", 0.7914, 0.8034, 0.6778], ["Ca", 0.4132, 0.6205, 0.8985], ["O", 0.3885, 0.8306, 0.8213], ["Ca", 0.1874, 0.1171, 0.939], ["O", 0.5565, 0.5074, 0.9045], ["O", 0.5289, 0.5001, 0.7987], ["O", 0.8867, 0.2141, 0.9002], ["Al", 0.2718, 0.0889, 0.7668], ["O", 0.0701, 0.888, 0.6912], ["O", 0.0066, 0.5015, 0.5937], ["O", 0.0547, 0.5476, 0.7827], ["O", 0.6092, 0.7897, 0.9284], ["Ca", 0.6799, 0.6835, 0.7197], ["Ca", 0.7255, 0.0743, 0.8039], ["Ca", 0.6875, 0.5055, 0.869], ["Al", 0.0583, 0.1221, 0.8128], ["O", 0.1399, 0.1683, 0.8997], ["Ca", 0.8468, 0.5233, 0.6196], ["O", 0.8314, 0.6822, 0.7997], ["O", 0.4804, 0.4468, 0.5945], ["O", 0.158, 0.857, 0.9647], ["O", 0.1465, 0.3716, 0.7544], ["O", 0.3219, 0.6528, 0.75], ["O", 0.1393, 0.0328, 0.7414], ["O", 0.1556, 0.8554, 0.5928], ["O", 0.2863, 0.5295, 0.8012], ["Al", 0.7651, 0.9433, 0.6889], ["O", 0.0686, 0.9863, 0.8329], ["O", 0.3909, 0.8637, 0.9315], ["Ca", 0.8046, 0.344, 0.9393], ["O", 0.8625, 0.6987, 0.5948], ["O", 0.7757, 0.3892, 0.8929], ["N", 0.0545, 0.3649, 0.6413], ["O", 0.3581, 0.6563, 0.5938], ["O", 0.7777, 0.2918, 0.7932], ["Al", 0.6826, 0.606, 0.7801], ["Ca", 0.5852, 0.3152, 0.797], ["Ca", 0.4535, 0.7987, 0.674], ["O", 0.2609, 0.9195, 0.7721], ["Ca", 0.0261, 0.7333, 0.7781], ["O", 0.0026, 0.9999, 0.5917], ["O", 0.4882, 0.4487, 0.7196], ["O", 0.6051, 0.8223, 0.7063], ["Ca", 0.7518, 0.7103, 0.9158], ["N", 0.32, 0.325, 0.9728], ["Ca", 0.4956, 0.8624, 0.7375], ["Al", 0.9946, 0.818, 0.9501], ["O", 0.0149, 0.4975, 0.9617], ["O", 0.2278, 0.1718, 0.6916], ["Ca", 0.9992, 0.5705, 0.8894], ["Ca", 0.2579, 0.0402, 0.6615], ["Ca", 0.9795, 0.3919, 0.8165], ["O", 0.5936, 0.945, 0.9718], ["Ca", 0.3287, 0.4718, 0.619], ["O", 0.2923, 0.2475, 0.6365], ["Al", 0.1963, 0.5324, 0.7723], ["Ca", 0.269, 0.6251, 0.8433], ["Ca", 0.1816, 0.6926, 0.9415], ["O", 0.4958, 0.1573, 0.6508], ["O", 0.3242, 0.4641, 0.8656], ["O", 0.6467, 0.87, 0.83], ["Ca", 0.3655, 0.2845, 0.8849], ["O", 0.0331, 0.9084, 0.6388], ["O", 0.6268, 0.3048, 0.9652], ["O", 0.8591, 0.1944, 0.5961], ["O", 0.0276, 0.7885, 0.9165], ["O", 0.0697, 0.4736, 0.6933], ["Ca", 0.4839, 0.0813, 0.9494], ["O", 0.1612, 0.526, 0.9108], ["O", 0.4356, 0.2291, 0.7551], ["Ca", 0.2545, 0.495, 0.7161], ["O", 0.1454, 0.3287, 0.5923], ["N", 0.4236, 0.0941, 0.8127], ["O", 0.5413, 0.9495, 0.7777], ["Ca", 0.0688, 0.148, 0.6263], ["O", 0.4835, 0.9994, 0.5961], ["O", 0.3948, 0.174, 0.9223], ["O", 0.3947, 0.9203, 0.7036], ["O", 0.3092, 0.0696, 0.8605], ["O", 0.976, 0.65, 0.7357], ["O", 0.6804, 0.3312, 0.5973], ["Al", 0.9366, 0.7984, 0.6663], ["Ca", 0.393, 0.3622, 0.6763], ["Al", 0.253, 0.0661, 0.8245], ["O", 0.8384, 0.6608, 0.9598], ["Ca", 0.5112, 0.3851, 0.9416], ["Al", 0.1643, 0.5211, 0.662], ["N", 0.9266, 0.0615, 0.7092]]}, "definitions": "The barrier for holes is the channel's valence edge less the insulator's, and that for electrons is the insulator's conduction edge less the channel's. By our own rule, the glass's valence edge passes over one filled level for every 20 anions, which in oxides usually puts it 0.2 to 0.7 eV under the highest, and with nitrogen can put it further. Its conduction edge passes over up to as many empty levels that are spread over fewer than ten atoms.", "run_times": ["r²SCAN and HSE06 on the channel's crystal (4 atoms): 11 s on 16 vCPUs (Intel Xeon).", "melt, quench and vibrations of the glass with PET-MAD, 6 runs (113 atoms): 2,043 to 2,479 s each on 4 vCPUs (AMD EPYC).", "r²SCAN relaxation of the glass in the DFT code, 6 runs (113 atoms): 117 to 490 s each on 16 vCPUs (Intel Xeon).", "levels of the glass in the DFT code, once with HSE06 and twice with dielectric-dependent PBE0, 6 runs (113 atoms): 355 to 992 s each on 16 vCPUs (Intel Xeon).", "melt and quench of the insulator on the channel with PET-MAD, 10 runs (302 atoms): 998 to 2,071 s each on 16 vCPUs (AMD EPYC, Intel Xeon).", "r²SCAN relaxation of the stack in the DFT code, 10 runs (392 atoms): 447 to 1,604 s each on 16 vCPUs (Intel Xeon)."]}